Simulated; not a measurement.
{"formula": "YSbS3", "space_group": "P2_1/m", "property": "point defect", "of": {"defect": "S vacancy", "site": ["S", "2e", 0.462, 0.25, 0.3345]}, "method": {"name": "HSE06 supercell at one k-point, with the atoms held where r²SCAN+rVV10 left them after a search in PBEsol, and corrected for its size", "program": "VASP 6.6.1, with our DFT code for the band gap and the permittivities, our DFT code for the step to the valence-band top, and pydefect 0.10.1 for the correction", "known_error": "Seven anion vacancies' levels were 0.5 eV from measured ones on average. Any check of this hybrid's levels against measurement, here or in the notes, used r²SCAN's step from the supercell's highest filled level to the valence-band top. None was repeated with the hybrid's own step, which is used here. That step is calculated in our DFT code, and is taken to be the same in VASP."}, "notes": ["Charges from +2 to −2 were calculated, in a supercell of 50 atoms whose images lie 11.0 Å apart. There, at one mean-value k-point, away from Γ, VASP relaxed 17 defect structures with PBEsol, and then, with r²SCAN+rVV10, the best at each charge that the defect held. A relaxation stops, often at its first step in the second functional, once it is predicted to gain under 4 meV more in the first or 8 meV in the second, and that gain is counted. One that runs out of steps may have up to 50 meV left. The size correction (after Kumagai and Oba) uses a static permittivity of 14 to 41 by axis. Of three sites it is on the one that is lowest at a charge of +2, by 0.90 and 1.15 eV in PBEsol. Its other charges were started only there, and on another site its levels may differ.", "Only the nearest neighbours are listed, so longer bonds may be left out.", "The remaining notes are on the crystal's structure and ground state.", "Without spin–orbit coupling, a narrow gap in r²SCAN+rVV10 of a compound of Sb, Te, Hg or Tl can be too wide as well as too narrow."], "caution": "Some of these results are doubtful; see the notes after them.", "structure": {"cell": {"a": 7.529, "b": 3.992, "c": 7.664, "beta": 94.54}, "sites": [["Y", "2e", 0.0853, 0.25, 0.241], ["Sb", "2e", 0.4096, 0.25, 0.8234], ["S", "2e", 0.1298, 0.25, 0.6258], ["S", "2e", 0.462, 0.25, 0.3345], ["S", "2e", 0.8115, 0.25, 0.9727]], "relaxed_in": "r²SCAN+rVV10", "starting_structure": "a calculated one from the Alexandria database"}, "values": {"host_band_gap_eV": 1.38, "stable_charges": [2, 0, -2], "further_charges_may_be_stable": true, "transition_levels": [{"charges": "+2/0", "above_valence_band_eV": 0.8, "below_conduction_band_eV": 0.58}, {"charges": "0/-2", "above_valence_band_eV": null, "below_conduction_band_eV": null}]}, "ground_state": {"method": "r²SCAN+rVV10", "program": "our DFT code", "energy_above_hull_meV_per_atom": 32, "magnetic_order": "none"}, "notes_on_the_results": {"notes": ["VASP then ran HSE06 on five of the defect's structures and on the perfect cell, with the atoms held. Those are the states that were stable in r²SCAN or might become so, and the hybrid hasn't tested any other charge. The valence-band top is the perfect cell's highest level, moved by HSE06's own step from its k-point to the true top, and the gap of 1.4 eV is HSE06's by our DFT code. These values leave out spin–orbit coupling, which narrows the ground state's gap by 0.02 eV. The step from the perfect cell's highest filled level to the valence-band top is 0.37 eV, by two HSE06 runs in our DFT code on r²SCAN+rVV10's structures: the perfect supercell at its one k-point, and the crystal's own cell on a k-mesh. Having only one k-point shifts that level, usually downwards through the exact exchange, and counting the step from it cancels that error.", "As the Fermi level rises through the gap, the defect's charge goes from +2 to 0, then −2. (+2/0) lies 0.80 eV above the valence-band top and 0.58 eV below the conduction-band bottom. It takes more than one electron at once (negative U), and there the charge +1 lies 0.28 eV higher. A charge between 0 and −2 may be stable too.", "At a charge of +2, its 2 nearest Sb (at first 2.56 Å away) move about 0.45 Å outwards, and its nearest Y (at first 2.87 Å away) moves about 0.25 Å outwards. At a charge of 0, one Sb atom nearby moves 1.2 Å, and then has 3 S at 2.44 to 2.52 Å, while one other Sb atom moves 1.0 Å towards the site. At a charge of −2, one Sb atom nearby moves 1.0 Å towards the site, and then has 3 S at 2.48 to 2.94 Å and 1 Sb at 2.95 Å, while 3 other Sb atoms move 0.5 to 0.9 Å towards the site.", "That near the conduction-band bottom, and at so high a charge, (0/−2) may not lie in the gap at all, given the error of the correction for the cell's size. Not every starting structure settled in the search for a distortion that traps an electron at a charge of +2, so a lower state at a charge of +1 may have been missed.", "At one or more charges, the potentials at the distant atoms, on which the correction for the supercell's size is aligned, disagree among themselves. So that correction is unusually uncertain there, and the values that it's likeliest to spoil aren't given.", "The remaining notes are on the crystal's structure and ground state.", "The crystal's relaxation moved far from the starting structure.", "The crystal's strongest bonds, judged by their lengths, formed layers before its relaxation, and now form a three-dimensional network."]}, "run_times": {"this_property": ["Our DFT code, r²SCAN single point, 2 runs (10 atoms): 9 s (40 k-points) and 15 s (168 k-points) on 4 vCPUs (AMD EPYC).", "Our DFT code, r²SCAN single point with band energies (10 atoms, 40 k-points, bands at 93 k-points): 6 s on 16 vCPUs (AMD EPYC).", "Our DFT code, r²SCAN single point with band energies (10 atoms, 40 k-points, bands at 11 k-points): 7 s on 4 vCPUs (AMD EPYC).", "Our DFT code, HSE06 single point with band energies (10 atoms, 72 k-points, bands at 1 k-point): 77 s on 16 vCPUs (Intel Xeon).", "Our DFT code, r²SCAN single point with band energies (10 atoms, 96 k-points, bands at 4 k-points): 10 s on 4 vCPUs (Intel Xeon).", "Our DFT code, r²SCAN DFPT Γ-point phonons, permittivity and Born charges with their ground state (10 atoms, 90 k-points, further k-points of its own for the field's response): 66 s on 16 vCPUs (Intel Xeon).", "pydefect, finite-size charge corrections, 21 runs: 2 to 3 s each on 4 vCPUs, summing to 52 s.", "Our DFT code, HSE06 single point of the perfect supercell for the step to the valence-band top (50 atoms, 1 k-point): 14 s on 16 vCPUs (Intel Xeon).", "Our DFT code, HSE06 single point with band edges for the step to the valence-band top (10 atoms, 112 k-points): 18 s on 16 vCPUs (Intel Xeon).", "Its runs, timed or not, include those on the perfect crystal, and the semilocal search for the defect's structures."]}}